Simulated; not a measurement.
{"formula": "LaRh2SnSb", "space_group": "P4/nmm", "property": "Mössbauer parameters", "of": {"nucleus": "119Sn"}, "method": {"name": "r²SCAN", "program": "dft", "known_error": "In our tests its isomer shifts missed 27 measured ones by 0.12 mm/s on average, and its splittings were typically a quarter off, and too large for tin(II)."}, "notes": ["The parameters are for atoms at rest. Velocities are for the γ ray of 23.87 keV. The splitting has the sign of eQVzz, for the excited level's tabulated quadrupole moment Q of −132 mb (Stone, IAEA, INDC(NDS)-0833, 2021).", "The hyperfine field rests on the calculated magnetic order, leaves out its orbital and dipolar parts, and isn't given as a value. At Sb in Pd₂MnSb it was 15% too large (Phys. Rev. C 13, OSTI 7362589).", "The isomer shift is against CaSnO₃ or SnO₂, from the density at the nucleus by a straight line that is fitted to the measured shifts of 27 sites. How well it ranks similar crystals hasn't been tested.", "Spin–orbit coupling is left out, which can move the gradients at and beside Sn and Sb. In our tests it moved some heavy elements' by next to nothing, and Bi's in Bi₂Se₃ by over half.", "The gradients are those of the magnetic state, whose order, uneven filling of the orbitals or slight distortion can give a site a gradient or an asymmetry that the structure's symmetry forbids.", "The remaining notes are on the crystal's structure and ground state.", "The magnetic orders were compared without spin–orbit coupling, which is strong on Rh, and can change which is lowest."], "caution": "The crystal's structure or ground state is in some doubt; see the notes after the results.", "values": {"sites": {"Sn": {"isomer_shift_mm_per_s": 1.62, "quadrupole_splitting_mm_per_s": 0.84, "Vzz_1e21_V_per_m2": -10.1, "asymmetry": 0, "Vzz_axis": "along c", "contact_hyperfine_field_T": null}}}, "structure": {"origin_choice": 2, "cell": {"a": 4.477, "c": 10.82}, "sites": [["La", "2c", 0.25, 0.25, 0.2501], ["Rh", "2a", 0.75, 0.25, 0], ["Rh", "2c", 0.25, 0.25, 0.6328], ["Sn", "2b", 0.75, 0.25, 0.5], ["Sb", "2c", 0.25, 0.25, 0.8699]], "relaxed_in": "r²SCAN", "starting_structure": "a calculated one from the Open Quantum Materials Database"}, "ground_state": {"method": "r²SCAN", "program": "dft", "energy_above_hull_meV_per_atom": 0, "magnetic_order": "antiferromagnetic", "kind_of_order_is_decided_in_this_method": false}, "notes_on_the_results": {"notes": ["At Sn the calculation gives a contact hyperfine field of zero.", "By Löwdin's projections, Sn's valence shell holds 1.31 s and 2.75 p electrons, of which the p orbital along the axis of Vzz holds 1.02 electrons, and the two across it 0.86 each on average. These counts move charge from anions to cations, so they compare only between sites with like neighbours, and to about 0.03 electron. In our tests an imbalance of under 0.2 electron followed the gradient poorly. In a few test crystals an s electron was worth about +3.6 mm/s of shift, and a p electron −0.4.", "The remaining notes are on the crystal's structure and ground state.", "The magnetic order is undecided, since the lowest states are too close to rank with confidence. DFT often gives a metal weak moments that the real one lacks, so this one's may not be real."]}, "run_times": {"this_property": ["r²SCAN single point with electric field gradients, 2 runs (20 atoms, spin-polarised): 40 s (256 k-points) and 72 s (400 k-points) on 16 vCPUs (AMD EPYC).", "r²SCAN single point (20 atoms, 256 k-points, spin-polarised): 55 s on 16 vCPUs (AMD EPYC).", "Together these used 45 vCPU-minutes."]}}